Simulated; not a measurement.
{"formula": "Rh3Bi2S2", "space_group": "R-3m", "property": "Bader charges", "method": {"name": "r²SCAN, with Bader's analysis of the density", "program": "our DFT code", "known_error": "In our tests on over 100 crystals, our DFT code's and VASP's mean charges of an element differed by 0.01 e in the median, and by about 0.3 e at most, in perchlorates, where our DFT code's match a calculation with all the electrons."}, "notes": ["Sites are numbered by element in the order of the structure's list, and are given only where an element's atoms differ by 0.05 e or more.", "A Bader charge is not an oxidation state: in a salt it's usually smaller, and in an alloy it also counts how the atoms share the space.", "Our own script averages the atoms' charges, and gives any maximum of the density on a bond between two like atoms of a non-metal or metalloid to those atoms.", "Electrons between the atoms, as in an electride, count as an atom's unless the density has a maximum there.", "The values leave out spin–orbit coupling."], "caution": "The crystal's structure or ground state is in some doubt; see the notes after the results.", "values": {"mean_charges_e": {"Rh": -0.09, "Bi": 0.76, "S": -0.62}, "charges_of_unlike_sites_e": {"Bi1": 0.69, "Bi2": 0.83}, "mean_basin_volumes_Å3": {"Rh": 16.9, "Bi": 22.3, "S": 19.9}}, "structure": {"cell": {"a": 5.904, "c": 13.429}, "sites": [["Rh", "9d", 0.5, 0, 0.5], ["Bi", "3a", 0, 0, 0], ["Bi", "3b", 0, 0, 0.5], ["S", "6c", 0, 0, 0.2834]], "relaxed_in": "r²SCAN", "starting_structure": "a calculated one from the Alexandria database"}, "ground_state": {"method": "r²SCAN", "program": "our DFT code", "energy_above_hull_meV_per_atom": 56, "magnetic_order": "antiferromagnetic", "kind_of_order_is_decided_in_this_method": false}, "notes_on_the_results": {"notes": ["The remaining notes are on the crystal's structure and ground state.", "Another structure of this formula, one from the Materials Project in space group C2/m, lies 45 meV per atom below the crystal.", "The magnetic order is undecided, since the lowest states are too close to rank with confidence. DFT often gives a metal weak moments that the real one lacks, so this one's may not be real."]}, "run_times": {"this_property": ["Our DFT code, r²SCAN single point with Bader charges (14 atoms, 392 k-points, spin-polarised): 70 s on 16 vCPUs (Intel Xeon)."]}}